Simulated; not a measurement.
{"formula": "In3SbS6", "space_group": "P2_1/m", "property": "phonon spectrum", "method": {"name": "harmonic phonons by finite displacements in r²SCAN+rVV10", "program": "Our DFT code for the forces and phonopy 4.13 for the interpolation, with our own scripts for the force constants and sums", "known_error": "In our tests of r²SCAN, 11 of 136 crystals with a measured structure had an imaginary mode, and in 7 crystals whose lowest mode was at 20i to 73i cm⁻¹, VASP's lay within 9 cm⁻¹ of it."}, "notes": ["The force constants are from frozen waves at 8 distinct wavevectors, on a superlattice that is at least 7 Å across. One 10.5 Å across wasn't run, since it might have passed our limits on one calculation's memory, time or number of runs.", "The LO–TO splitting is from Born charges and ε∞ found by perturbation theory in our DFT code with r²SCAN.", "The optical frequencies at Γ are without the shift of the longitudinal modes.", "The zone's boundary is listed only where a wave doubles the cell.", "The dispersion's lines are in the reciprocal axes of the conventional cell, and run from Γ up to the wave that doubles the primitive cell. A point with * is interpolated, which is least sure for the lowest branches, and can make a real mode imaginary. At ζ = 0 the longitudinal modes have their shift for that direction. On a superlattice under 10 Å across, a low mode with * can be off by half or more, as one was in our test of HfVGe.", "A negative frequency is an imaginary one.", "Wavevectors q are in the reciprocal axes of the conventional cell.", "The values leave out spin–orbit coupling.", "The remaining notes are on the crystal's structure and ground state.", "The gap in r²SCAN+rVV10 is typically 20 to 30% too narrow, by our tests."], "caution": "Some of these results are doubtful; see the notes after them.", "structure": {"cell": {"a": 10.661, "b": 3.86, "c": 12.474, "beta": 116.49}, "sites": [["In", "2e", 0.0292, 0.25, 0.1329], ["In", "2e", 0.2212, 0.25, 0.7125], ["In", "2e", 0.6216, 0.25, 0.4696], ["Sb", "2e", 0.4109, 0.25, 0.0915], ["S", "2e", 0.0138, 0.25, 0.7531], ["S", "2e", 0.3505, 0.25, 0.3913], ["S", "2e", 0.475, 0.25, 0.7447], ["S", "2e", 0.6463, 0.25, 0.0896], ["S", "2e", 0.8345, 0.25, 0.4341], ["S", "2e", 0.8371, 0.25, 0.9185]], "relaxed_in": "r²SCAN+rVV10", "starting_structure": "a calculated one from the Alexandria database"}, "values": {"has_imaginary_modes": true, "most_imaginary_frequency_cm-1": -31, "most_imaginary_at": "q = (1/2, 0, 0)", "highest_frequency_cm-1": 360, "optical_frequencies_at_gamma_cm-1": [-21, -7, 25, 44, 44, 48, 49, 53, 53, 57, 60, 74, 75, 81, 82, 83, 97, 110, 111, 114, 127, 133, 154, 164, 165, 177, 192, 192, 204, 213, 219, 219, 223, 228, 233, 241, 243, 247, 255, 260, 262, 263, 265, 267, 268, 285, 287, 289, 290, 295, 296, 302, 307, 312, 321, 352, 358], "highest_longitudinal_frequency_at_gamma_cm-1": 360, "frequencies_at_zone_boundary_cm-1": {"q = (1/2, 0, 0)": [-31, 15, 19, 30, 34, 41, 41, 41, 45, 47, 51, 54, 59, 66, 70, 71, 75, 78, 91, 93, 103, 113, 122, 128, 131, 150, 172, 173, 174, 188, 200, 200, 213, 219, 221, 222, 232, 241, 243, 244, 246, 254, 260, 262, 263, 267, 276, 280, 284, 285, 290, 291, 295, 299, 303, 307, 319, 326, 357, 358], "q = (1/2, 0, 1/2)": [-30, 4, 23, 31, 31, 33, 41, 41, 50, 54, 55, 56, 58, 61, 62, 74, 78, 82, 87, 92, 97, 116, 125, 128, 128, 149, 174, 177, 179, 188, 198, 211, 214, 216, 220, 227, 230, 237, 240, 244, 248, 253, 261, 262, 262, 266, 267, 285, 285, 288, 291, 294, 294, 298, 303, 309, 314, 328, 358, 359], "q = (0, 0, 1/2)": [-23, -21, 9, 25, 25, 29, 33, 41, 44, 50, 53, 56, 59, 63, 71, 74, 75, 85, 95, 105, 107, 109, 123, 127, 132, 154, 164, 174, 179, 192, 206, 211, 214, 215, 220, 221, 232, 237, 239, 241, 248, 250, 261, 263, 265, 270, 270, 282, 285, 287, 291, 293, 297, 297, 306, 310, 310, 321, 354, 358], "q = (0, 1/2, 0)": [20, 20, 44, 44, 62, 62, 63, 63, 73, 73, 80, 80, 82, 82, 88, 88, 98, 98, 104, 104, 119, 119, 131, 131, 162, 162, 187, 187, 198, 198, 210, 210, 217, 217, 223, 223, 235, 235, 242, 242, 267, 267, 270, 270, 270, 270, 282, 282, 286, 286, 294, 294, 306, 306, 310, 310, 319, 319, 346, 346], "q = (1/2, 1/2, 0)": [22, 22, 48, 48, 61, 61, 64, 64, 75, 75, 79, 79, 84, 84, 91, 91, 92, 92, 103, 103, 115, 115, 136, 136, 157, 157, 189, 189, 205, 205, 209, 209, 218, 218, 219, 219, 232, 232, 241, 241, 263, 263, 270, 270, 271, 271, 281, 281, 289, 289, 295, 295, 306, 306, 309, 309, 319, 319, 346, 346], "q = (1/2, 1/2, 1/2)": [29, 29, 42, 42, 62, 62, 64, 64, 72, 72, 80, 80, 83, 83, 87, 87, 97, 97, 114, 114, 120, 120, 128, 128, 152, 152, 189, 189, 204, 204, 209, 209, 219, 219, 220, 220, 233, 233, 243, 243, 262, 262, 269, 269, 272, 272, 282, 282, 287, 287, 297, 297, 305, 305, 310, 310, 319, 319, 346, 346], "q = (0, 1/2, 1/2)": [33, 33, 44, 44, 62, 62, 63, 63, 74, 74, 77, 77, 82, 82, 87, 87, 98, 98, 110, 110, 120, 120, 128, 128, 155, 155, 188, 188, 199, 199, 209, 209, 216, 216, 222, 222, 235, 235, 245, 245, 265, 265, 269, 269, 270, 270, 282, 282, 287, 287, 294, 294, 307, 307, 309, 309, 319, 319, 346, 346]}, "dispersion_cm-1": {"(ζ, 0, 0)": {"ζ = 0": [-21, -7, 0, 0, 0, 26, 44, 44, 48, 49, 53, 53, 57, 66, 74, 75, 81, 82, 83, 97, 110, 111, 115, 127, 133, 154, 164, 170, 177, 192, 193, 204, 213, 219, 219, 228, 229, 237, 241, 247, 248, 260, 262, 263, 265, 266, 268, 283, 285, 289, 289, 290, 295, 298, 307, 307, 312, 326, 356, 358], "ζ = 1/4*": [-28, 10, 16, 23, 26, 31, 39, 44, 47, 47, 52, 53, 55, 67, 73, 74, 77, 79, 87, 94, 107, 113, 117, 128, 132, 151, 170, 171, 175, 190, 195, 203, 213, 219, 219, 225, 231, 239, 241, 246, 248, 257, 261, 261, 263, 266, 275, 282, 285, 285, 290, 291, 295, 298, 304, 308, 316, 326, 356, 359], "ζ = 1/2": [-31, 15, 19, 30, 34, 41, 41, 41, 45, 47, 51, 54, 59, 66, 70, 71, 75, 78, 91, 93, 103, 113, 122, 128, 131, 150, 172, 173, 174, 188, 200, 200, 213, 219, 221, 222, 232, 241, 243, 244, 246, 254, 260, 262, 263, 267, 276, 280, 284, 285, 290, 291, 295, 299, 303, 307, 319, 326, 357, 358]}, "(0, ζ, 0)": {"ζ = 0": [-21, 0, 0, 0, 25, 44, 44, 48, 49, 49, 53, 55, 57, 60, 74, 75, 82, 83, 97, 110, 111, 114, 127, 133, 153, 164, 165, 177, 182, 192, 192, 204, 213, 219, 223, 224, 228, 233, 243, 247, 255, 257, 260, 263, 265, 267, 268, 285, 287, 289, 290, 295, 296, 302, 307, 309, 312, 321, 352, 358], "ζ = 1/24*": [-24, 2, 17, 24, 25, 43, 46, 47, 51, 51, 52, 56, 60, 60, 75, 77, 82, 84, 97, 110, 110, 114, 127, 132, 155, 164, 168, 175, 185, 192, 193, 204, 211, 219, 224, 224, 228, 234, 243, 248, 254, 256, 260, 263, 264, 268, 270, 285, 287, 289, 290, 295, 296, 302, 306, 309, 312, 320, 352, 358], "ζ = 1/4*": [28, 35, 39, 41, 49, 51, 52, 58, 65, 66, 77, 77, 77, 84, 86, 88, 101, 104, 106, 110, 116, 117, 122, 126, 157, 171, 175, 191, 197, 204, 207, 209, 212, 218, 219, 221, 234, 235, 242, 243, 253, 256, 261, 267, 269, 278, 278, 283, 285, 293, 293, 296, 297, 301, 306, 306, 310, 311, 348, 350], "ζ = 1/2": [20, 20, 44, 44, 62, 62, 63, 63, 73, 73, 80, 80, 82, 82, 88, 88, 98, 98, 104, 104, 119, 119, 131, 131, 162, 162, 187, 187, 198, 198, 210, 210, 217, 217, 223, 223, 235, 235, 242, 242, 267, 267, 270, 270, 270, 270, 282, 282, 286, 286, 294, 294, 306, 306, 310, 310, 319, 319, 346, 346]}, "(0, 0, ζ)": {"ζ = 0": [-21, -7, 0, 0, 0, 28, 44, 44, 48, 51, 53, 53, 57, 67, 74, 75, 81, 82, 85, 105, 110, 111, 115, 127, 133, 154, 164, 177, 177, 192, 204, 205, 213, 219, 219, 224, 228, 236, 241, 243, 247, 260, 262, 263, 265, 267, 268, 282, 285, 289, 290, 294, 295, 299, 307, 308, 312, 321, 353, 358], "ζ = 1/4*": [-22, -16, 14, 14, 19, 26, 38, 43, 46, 51, 53, 54, 58, 67, 67, 75, 80, 85, 90, 105, 108, 111, 119, 128, 133, 154, 164, 175, 178, 192, 205, 209, 212, 218, 220, 222, 229, 237, 240, 243, 248, 254, 261, 263, 265, 269, 269, 282, 285, 288, 289, 295, 296, 298, 306, 309, 312, 321, 354, 358], "ζ = 1/2": [-23, -21, 9, 25, 25, 29, 33, 41, 44, 50, 53, 56, 59, 63, 71, 74, 75, 85, 95, 105, 107, 109, 123, 127, 132, 154, 164, 174, 179, 192, 206, 211, 214, 215, 220, 221, 232, 237, 239, 241, 248, 250, 261, 263, 265, 270, 270, 282, 285, 287, 291, 293, 297, 297, 306, 310, 310, 321, 354, 358]}}, "density_of_states": {"bin_width_cm-1": 20, "percent_of_modes": [1, 4, 8, 9, 8, 6, 4, 2, 3, 4, 8, 6, 6, 8, 10, 8, 0, 3], "percent_imaginary": 0.4}, "mean_frequency_cm-1": null, "zero_point_energy_meV_per_atom": null, "vibrational_entropy_J_per_K_mol_atoms": null, "isochoric_heat_capacity_J_per_K_mol_atoms": null}, "ground_state": {"method": "r²SCAN+rVV10", "program": "our DFT code", "energy_above_hull_meV_per_atom": 32, "magnetic_order": "none"}, "notes_on_the_results": {"notes": ["There are imaginary modes at 4 of the 8 wavevectors that were calculated. The lowest calculated mode is 31i cm⁻¹ at q = (1/2, 0, 0). It has 72% of its kinetic energy on Sb and 19% on In, and moves the atoms mostly along b. Sb moves furthest. So the crystal would distort at 0 K, unless zero-point motion prevents it. Heat can make such a structure stable, which harmonic phonons can't show.", "The sums over the modes don't count as values, since they need every mode to be real. With every imaginary mode, which is 0.4% of all, taken as a real one of the same size, the sums over the zone give a mean frequency of 183 cm⁻¹, a zero-point energy of 34.0 meV per atom, and at 298 K an entropy of 34.3 and a heat capacity of 23.0 J/(K·mol of atoms). The lowest gap in the spectrum runs from 328 to 345 cm⁻¹."]}, "run_times": {"this_property": ["Our DFT code, r²SCAN+rVV10 single point, 161 runs: from 13 s (20 atoms, 96 k-points) to 90 s (40 atoms, 48 k-points) on 16 vCPUs (AMD EPYC), summing to 1.9 h.", "Our DFT code, r²SCAN DFPT permittivity and Born charges with their ground state (20 atoms, 40 k-points, further k-points of its own for the field's response): 5.0 min on 4 vCPUs (Intel Xeon 6975P-C).", "phonopy, phonon spectrum and thermal properties from given force constants (20 atoms): 7 s on 4 vCPUs (AMD EPYC).", "phonopy, phonon density of states from given force constants (20 atoms): 3 s on 4 vCPUs (AMD EPYC).", "phonopy, phonon dispersion from given force constants (20 atoms): 2 s on 4 vCPUs (AMD EPYC).", "Together these used 31 vCPU-hours."]}}